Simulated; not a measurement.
{"formula": "Co2Ge3O8", "space_group": "C2/m", "property": "band gap and magnetic moments under pressure", "method": {"name": "r²SCAN+U (U = 2.3 eV on Co), from cells of slightly less and more volume with the shape and atoms relaxed, at 0 K", "program": "dft", "known_error": "In our tests of r²SCAN on nine mostly stiff crystals without moments, the gap's dE/d ln V was on average 1.0 eV from the measured one and its dE/dP 7 meV per GPa, though a soft crystal's error per GPa can be many times that, and those tests say nothing of a magnet's slopes."}, "notes": ["The remaining notes are on the crystal's structure and ground state.", "In our tests on oxides, the gap in r²SCAN with a U missed measured ones by 0.5 eV on average, and was about as often too wide as too narrow.", "r²SCAN+U can choose the wrong magnetic order, or give one to a crystal that really has none."], "structure": {"cell": {"a": 9.839, "b": 5.733, "c": 4.904, "beta": 100.6}, "sites": [["Co", "4i", 0.2931, 0, 0.9173], ["Ge", "2a", 0, 0, 0], ["Ge", "4h", 0, 0.2581, 0.5], ["O", "4i", 0.0988, 0, 0.363], ["O", "4i", 0.396, 0, 0.6067], ["O", "8j", 0.1131, 0.2248, 0.8618]], "relaxed_in": "r²SCAN+U (U = 2.3 eV on Co)", "starting_structure": "a calculated one from the Alexandria database"}, "values": {"gap_slope_with_pressure_meV_per_GPa": 28.4, "gap_slope_with_log_volume_eV": -4.68, "least_direct_gap_slope_with_log_volume_eV": -4.68, "log_moment_slope_with_log_volume": 0.02, "hydrostatic_bulk_modulus_GPa": 164}, "ground_state": {"method": "r²SCAN+U", "program": "dft", "energy_above_hull_meV_per_atom": 44, "band_gap_eV": 2.8, "magnetic_order": "antiferromagnetic"}, "notes_on_the_results": {"notes": ["With 2% less and more volume (steps of 0.02 in ln V), and the shape and atoms relaxed, in the same magnetic order, the pressure changes by +3.44 and −3.14 GPa, which is a bulk modulus of 164 GPa. Each 1% of volume changes a by 0.54%, b by 0.23% and c by 0.25%, and the angles too.", "The r²SCAN+U gap changes by +93 meV when squeezed and by −94 meV when stretched, so dE/d ln V is −4.68 eV and dE/dP is 28.4 meV per GPa.", "The gap stays direct, so the least direct gap has nearly the same slope.", "The integral of the spin density's size, which is 0.46 μB per atom, changes by −0.04% when squeezed and by +0.03% when stretched, so d ln m/d ln V is 0.02."]}, "run_times": {"this_property": ["r²SCAN+U relaxation in a fixed cell, 7 runs (26 atoms, 144 k-points, spin-polarised): from 35 s (2 steps) to 67 s (5 steps) on 16 vCPUs (AMD EPYC), summing to 6.5 min.", "r²SCAN+U single point with band energies, 3 runs (26 atoms, 144 k-points, spin-polarised): from 28 s to 41 s (both of those: bands at 80 k-points) on 16 vCPUs (AMD EPYC), summing to 1.7 min.", "Together these used 2.2 vCPU-hours."]}}